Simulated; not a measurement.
{"formula": "C8H10FNO4", "space_group": "C2", "property": "spin–orbit splittings at the band edges", "method": {"name": "r²SCAN with spin–orbit coupling", "program": "dft", "known_error": "In our tests on 11 semiconductors with no atom heavier than tellurium, r²SCAN's split-off energies were typically 5% under the measured ones (in Carrier and Wei, arXiv:cond-mat/0403409), while its gaps are usually too narrow, and its spin splittings have had only one test against measurement (Sakano et al., arXiv:1205.3005)."}, "notes": ["The bands, and so the gap, were made self-consistent with spin–orbit coupling, with no atom moved.", "Coordinates of k are in the reciprocal axes of the conventional cell.", "The remaining notes are on the crystal's structure and ground state.", "In a crystal of molecules, the gap in r²SCAN+rVV10 was typically 35 to 45% narrower than by G₀W₀ in our tests."], "structure": {"cell": {"a": 19.746, "b": 5.695, "c": 7.283, "beta": 96.31}, "sites": [["C", "4c", 0.0085, 0, 0.2642], ["C", "4c", 0.0801, 0.9226, 0.2699], ["C", "4c", 0.089, 0.702, 0.1565], ["C", "4c", 0.0985, 0.6899, 0.362], ["C", "4c", 0.1574, 0.6722, 0.083], ["C", "4c", 0.1588, 0.4213, 0.0011], ["C", "4c", 0.1732, 0.6498, 0.4171], ["C", "4c", 0.2096, 0.7186, 0.2509], ["H", "4c", 0.0484, 0.2732, 0.7808], ["H", "4c", 0.0442, 0.6286, 0.0789], ["H", "4c", 0.0609, 0.6078, 0.4381], ["H", "4c", 0.118, 0.0605, 0.2714], ["H", "4c", 0.1237, 0.8362, 0.832], ["H", "4c", 0.1714, 1.0115, 0.9849], ["H", "4c", 0.1826, 0.4673, 0.4583], ["H", "4c", 0.2091, 0.8024, 0.8711], ["H", "4c", 0.221, 0.9062, 0.261], ["H", "4c", 0.2574, 0.6255, 0.2474], ["O", "4c", 0.0008, 0.2292, 0.2394], ["O", "4c", 0.0385, 0.863, 0.7243], ["O", "4c", 0.125, 0.3898, 0.8478], ["O", "4c", 0.1926, 0.2682, 0.0967], ["N", "4c", 0.1655, 0.8407, 0.9307], ["F", "4c", 0.1985, 0.7874, 0.5702]], "relaxed_in": "r²SCAN+rVV10", "starting_structure": "a measured one from the Crystallography Open Database"}, "values": {"r²SCAN_gap_without_the_coupling_eV": 4.92, "r²SCAN_gap_with_the_coupling_eV": 4.92, "valence_top_at": "near k = (0.17, 0.5, 0)", "conduction_bottom_at": "zone-boundary point k = (1, 0, 0)", "valence_spin_splitting_meV": 0, "valence_spin_splitting_coefficient_α_eV_Å": "under 0.05", "conduction_spin_splitting_meV": 0, "conduction_spin_splitting_coefficient_α_eV_Å": "under 0.05"}, "ground_state": {"method": "r²SCAN+rVV10", "program": "dft", "energy_above_hull_meV_per_atom": 206, "magnetic_order": "none"}, "notes_on_the_results": {"notes": ["Without the coupling, neither edge is a threefold level that lies clear of the other bands, so no split-off energy is given.", "Spins at the valence edge: the band's two branches lie within 1 meV of each other. Near the zone-boundary point k = (0.5, 0.5, 0) they have no splitting that is linear in k, or one with a coefficient under 0.05 eV Å.", "Spins at the conduction edge: the band's two branches lie within 1 meV of each other. Near the zone-boundary point k = (1, 0, 0) they have no splitting that is linear in k, or one with a coefficient under 0.05 eV Å."]}, "run_times": {"this_property": ["r²SCAN single point (48 atoms, 24 k-points): 15 s on 4 vCPUs (AMD EPYC).", "r²SCAN single point (48 atoms, 135 k-points): 22 s on 16 vCPUs (AMD EPYC).", "r²SCAN single point with band energies, 2 runs (48 atoms, 24 k-points): 19 s (bands at 64 k-points) and 19 s (bands at 45 k-points) on 16 vCPUs (AMD EPYC).", "r²SCAN+SOC single point with band energies (48 atoms, 24 k-points, with a search for the band edges over many further k-points): 70 s on 16 vCPUs (AMD EPYC).", "Together these used 36 vCPU-minutes."]}}